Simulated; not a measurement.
{"formula": "Nb4NiB", "space_group": "P4/mcc", "property": "plasma frequency and Fermi velocity", "method": {"name": "r²SCAN", "program": "The DFT code and BoltzTraP2 26.3.1", "known_error": "In our tests on 28 metals, its plasma frequencies missed the measured ones by 13% in the median and were mostly too high, most of all in the magnets Fe and FeSn, at 1.7 and 2.6 times the measured."}, "notes": ["BoltzTraP2 interpolated the bands from 744 irreducible k-points. The sums over the Fermi surface are at 300 K, without spin–orbit coupling. The plasma frequency is Drude's, unscreened. All electrons are taken to have one mean free path λ, which isn't calculated. Correlations that make electrons heavier are left out."], "structure": {"cell": {"a": 5.98, "c": 4.908}, "sites": [["Nb", "8m", 0.1749, 0.3523, 0], ["Ni", "2a", 0, 0, 0.25], ["B", "2c", 0.5, 0.5, 0.25]], "relaxed_in": "r²SCAN", "starting_structure": "a calculated one, made by putting other elements into a structure from the Materials Project or the Crystallography Open Database and relaxing it with the learned potential PET-OMat"}, "values": {"plasma_frequency_eV": 2.59, "rms_fermi_velocity_1e5_m_per_s": 2.68, "resistivity_times_mean_free_path_1e-16_ohm_m2": 21.1, "lowest_plasma_frequency_eV": 2.21, "highest_plasma_frequency_eV": 3.22, "resistivity_times_mean_free_path_along_best_axis_1e-16_ohm_m2": 14.3, "resistivity_times_mean_free_path_along_worst_axis_1e-16_ohm_m2": 27.6}, "ground_state": {"method": "r²SCAN", "program": "dft", "energy_above_hull_meV_per_atom": 55, "magnetic_order": "none"}, "notes_on_the_results": {"notes": ["The plasma frequency is 2.21 eV in the ab plane and 3.22 along c, with a root mean square of 2.59. On their own k-mesh, these sums have 0.52 states per eV and atom at the Fermi level.", "The resistivity times λ is 27.6 × 10⁻¹⁶ Ω m² in the ab plane and 14.3 along c, with a harmonic mean of 21.1."]}, "run_times": {"this_property": ["r²SCAN single point with band energies (12 atoms, 250 k-points, bands at 58 k-points): 18 s on 4 vCPUs (AMD EPYC).", "r²SCAN single point with band energies, 6 runs (12 atoms, 250 k-points): from 10 s (bands at 125 k-points) to 24 s (bands at 744 k-points) on 16 vCPUs (AMD EPYC), summing to 98 s.", "BoltzTraP2, band interpolation and Boltzmann transport, 4 runs (12 atoms, 9 bands): from 5 s (125 irreducible k-points) to 7 s (744 irreducible k-points) on 4 vCPUs (AMD EPYC), summing to 25 s.", "Together these used 29 vCPU-minutes."]}}